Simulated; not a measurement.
{"formula": "MgHg2S3", "space_group": "Imm2", "property": "point defect", "of": {"defect": "Li on Mg's site"}, "method": {"name": "HSE06 supercell at one k-point, with the atoms held where r²SCAN+rVV10 left them after a search in PBEsol, and corrected for its size", "program": "VASP 6.6.1, with our DFT code for the band gap and the permittivities, and pydefect 0.10.1 for the correction"}, "notes": ["Charges from +1 to −1 were calculated, in a supercell of 48 atoms whose images lie 10.1 Å apart. There, at one mean-value k-point, away from Γ, VASP relaxed ten defect structures with PBEsol, and then, with r²SCAN+rVV10, the best at each charge that the defect held. A relaxation stops, often at its first step in the second functional, once it is predicted to gain under 4 meV more in the first or 8 meV in the second, and that gain is counted. One that runs out of steps may have up to 50 meV left. The size correction (after Kumagai and Oba) uses a static permittivity of 13.0 to 15.6 by axis.", "This Li has no valence electron left to give once the defect's charge is −1, so at +1 the further holes are on the host's atoms. Only the nearest neighbours are listed, so longer bonds may be left out.", "The remaining notes are on the crystal's structure and ground state.", "Without spin–orbit coupling, a narrow gap in r²SCAN+rVV10 of a compound of Sb, Te, Hg or Tl can be too wide as well as too narrow."], "caution": "Some of these results are doubtful; see the notes after them.", "values": {"host_band_gap_eV": 1.54, "stable_charges": [1, -1], "transition_levels": [{"charges": "+1/-1", "above_valence_band_eV": 0.5, "below_conduction_band_eV": 1.04}]}, "structure": {"cell": {"a": 4.125, "b": 12.313, "c": 5.781}, "sites": [["Mg", "2a", 0, 0, 0], ["Hg", "4d", 0, 0.3348, 0.0057], ["S", "2b", 0, 0.5, 0.2739], ["S", "4d", 0, 0.161, 0.2455]], "relaxed_in": "r²SCAN+rVV10", "starting_structure": "a calculated one from the Alexandria database"}, "ground_state": {"method": "r²SCAN+rVV10", "program": "our DFT code", "energy_above_hull_meV_per_atom": 54, "magnetic_order": "none"}, "notes_on_the_results": {"notes": ["VASP then ran HSE06 on two of the defect's structures and on the perfect cell, with the atoms held. Those are the states that were stable in r²SCAN or might become so, and the hybrid hasn't tested any other charge. The valence-band top is the perfect cell's highest level, moved by r²SCAN's step from its k-point to the true top, and the gap of 1.5 eV is HSE06's by our DFT code. These values leave out spin–orbit coupling, which narrows the ground state's gap by 0.02 eV.", "As the Fermi level rises through the gap, the defect's charge goes from +1 to −1. (+1/−1) lies 0.50 eV above the valence-band top and 1.04 eV below the conduction-band bottom. It takes more than one electron at once (negative U), and there the charge 0 lies 0.46 eV higher by a hydrogen-like estimate.", "Counting from the valence-band top, the study from r²SCAN+rVV10's energies, in the same gap, has (+1/−1) at 0.33 eV.", "At a charge of −1, it has 4 S at 2.39 Å, where Mg had 4 S at 2.44 Å. At a charge of +1, it has 4 S at 2.29 to 2.42 Å, where Mg had 4 S at 2.44 Å, and lies 0.4 Å off the site, and 2 S atoms have moved 0.9 to 1.0 Å off their sites, and two S have formed a bond of 2.10 Å.", "Another form of this crystal is 1 meV per atom lower, so this one may be unstable to a distortion that this supercell can't hold."], "on_the_method": {"known_error": "Only two deep acceptors' levels were checked, which were 0.06 and 0.13 eV deeper than measured."}}, "run_times": {"this_property": ["Our DFT code, r²SCAN single point, 2 runs (6 atoms): 4 s (64 k-points) and 12 s (243 k-points) on 4 vCPUs (Intel Xeon 6975P-C).", "Our DFT code, r²SCAN single point with band energies (6 atoms, 144 k-points, bands at 162 k-points): 7 s on 16 vCPUs (AMD EPYC).", "Our DFT code, r²SCAN single point with band energies (6 atoms, 144 k-points, bands at 4 k-points): 7 s on 4 vCPUs (Intel Xeon Platinum 8488C).", "Our DFT code, HSE06 single point (6 atoms, 135 k-points): 48 s on 16 vCPUs (AMD EPYC).", "Our DFT code, r²SCAN single point with band energies (6 atoms, 135 k-points, bands at 4 k-points): 10 s on 4 vCPUs (AMD EPYC).", "Our DFT code, r²SCAN DFPT Γ-point phonons, permittivity and Born charges with their ground state (6 atoms, 144 k-points, 972-point k-mesh for the density and further k-points of its own for the field's response): 58 s on 16 vCPUs (AMD EPYC).", "pydefect, finite-size charge corrections, 14 runs: 2 to 3 s each on 4 vCPUs (AMD EPYC), summing to 39 s.", "Its runs, timed or not, include those on the perfect crystal, and the semilocal search for the defect's structures."]}}